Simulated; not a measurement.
{"formula": "Rb2GaAs2", "space_group": "P2_1/c", "property": "relaxed structure and formation energy", "method": {"name": "r²SCAN+rVV10", "program": "dft"}, "notes": ["A learned potential took the relaxation's first steps, and DFT finished it. No distortion of lower symmetry was looked for, except any that an order of spins or orbitals brings, so the crystal may be unstable against one.", "The hull is built from a list of measured and predicted phases of these elements, in the same method. Most of those were relaxed by a learned potential and then loosely by DFT, which in a few left the potential's cell as it was.", "A label such as Rb1 counts that element's sites, in the structure's order.", "The formation energy is relative to bcc Rb, α-Ga and grey As.", "Our list of phases has no other structure of this formula, so none was compared.", "The gap in r²SCAN+rVV10 is typically 20 to 30% too narrow, by our tests."], "structure": {"cell": {"a": 8.946, "b": 14.69, "c": 11.629, "beta": 118.32}, "sites": [["Rb", "4e", 0.0005, 0.1139, 0.4322], ["Rb", "4e", 0.0817, 0.1349, 0.9049], ["Rb", "4e", 0.2837, 0.6098, 0.4728], ["Rb", "4e", 0.475, 0.6282, 0.9613], ["Ga", "4e", 0.3626, 0.2136, 0.7466], ["Ga", "4e", 0.4995, 0.5607, 0.2586], ["As", "4e", 0.1281, 0.1954, 0.2149], ["As", "4e", 0.2253, 0.0388, 0.2211], ["As", "4e", 0.3005, 0.0536, 0.7456], ["As", "4e", 0.3864, 0.7126, 0.2264]], "relaxed_in": "r²SCAN+rVV10", "before_relaxation": {"source": "a measured one from the Crystallography Open Database", "space_group": "P2_1/c", "cell": {"a": 8.992, "b": 14.751, "c": 11.716, "beta": 118.34}, "sites": [["Rb", "4e", 0.0016, 0.1135, 0.4299], ["Rb", "4e", 0.08, 0.1348, 0.9024], ["Rb", "4e", 0.2824, 0.61, 0.4725], ["Rb", "4e", 0.4712, 0.6286, 0.9604], ["Ga", "4e", 0.363, 0.2139, 0.7458], ["Ga", "4e", 0.4995, 0.5608, 0.2582], ["As", "4e", 0.1288, 0.1954, 0.2129], ["As", "4e", 0.2272, 0.039, 0.2202], ["As", "4e", 0.3001, 0.0538, 0.7442], ["As", "4e", 0.3854, 0.7131, 0.2259]]}}, "values": {"formation_energy_eV_per_atom": -0.611, "energy_above_hull_meV_per_atom": 0, "cohesive_energy_eV_per_atom": 2.77, "band_gap_eV": 1.29, "gap_is_direct": false, "least_direct_gap_eV": 1.42, "density_g_per_cm3": 3.86, "volume_Å3_per_atom": 33.63, "magnetic_order": "none", "dimensions_of_bonding": 3, "is_polar": false, "nearest_neighbours_Å": {"Ga–As": 2.36, "Rb–As": 3.38}, "neighbours": {"Rb1": "6 As (4 at 3.38 to 3.51 and 2 at 4.00 to 4.05 Å), 2 Rb at 3.70 and 3.80 Å and 2 Ga at 3.84 and 4.02 Å", "Rb2": "5 As at 3.48 to 3.56 Å", "Rb3": "6 As at 3.51 to 3.85 Å and 2 Ga at 3.63 and 3.75 Å [1 more As at 4.14 Å]", "Rb4": "6 As at 3.39 to 3.95 Å, 4 Ga at 3.50 to 3.85 Å and 1 Rb at 3.85 Å", "Ga1 and Ga2": "3 As at 2.36 to 2.41 Å [GaAs₃ trigonal plane]", "As1 and As2": "1 Ga at 2.36 to 2.38 Å, 1 As at 2.45 Å (Ga–As–As 102 to 105°) and 6 Rb at 3.44 to 4.05 Å", "As3": "2 Ga at 2.40 and 2.41 Å (121° apart) and 6 Rb at 3.46 to 3.95 Å", "As4": "2 Ga at 2.38 and 2.41 Å (96° apart) and 5 Rb at 3.38 to 3.74 Å"}, "shortest_distances_of_other_pairs_Å": {"Ga–Ga": 3.55}, "lowest_mixture_of_other_formulas": [{"formula": "Rb3Ga3As4", "space_group": "Pnna", "share_of_atoms": 0.6, "formation_energy_eV_per_atom": -0.587, "structure_is_by_analogy": true}, {"formula": "RbAs", "space_group": "P2_12_12_1", "share_of_atoms": 0.2, "formation_energy_eV_per_atom": -0.577, "structure_is_from": "the Materials Project"}, {"formula": "Rb6GaAs3", "space_group": "P2_1/m", "share_of_atoms": 0.2, "formation_energy_eV_per_atom": -0.564, "structure_is_by_analogy": true}], "energy_above_that_mixture_meV_per_atom": -30}, "measured": ["Measured at an unlisted temperature: a = 8.992 Å, b = 14.751 Å, c = 11.716 Å and β = 118.34° (Cordier and Ochmann, Zeitschrift für Kristallographie 195, 113, 1991; COD 8104470). The relaxed volume is 1.6% smaller. In the measured cell, the relaxed fractional coordinates put every atom within 0.04 Å of its measured place.", "Measured: volume 34.19 Å³/atom (diffraction)."], "notes_on_the_results": {"notes": ["Its formula gives only the ratio of its atoms. Judged by their distances, some form As2 groups.", "Through its 3 As, each Ga shares corners with 2 Ga (Ga–As–Ga 96 to 121°). That count leaves out Rb.", "The relaxed crystal is itself among the listed phases, one from the Materials Project, and the Materials Project or the COD lists a sample in its space group.", "No moments survive from a start with parallel spins.", "The band gap is indirect, from the zone-boundary point k = (0.5, 0, 0) to Γ. The least direct gap lies at a point near k = (0.33, 0, 0.15). Here k is in the reciprocal axes of the conventional cell."], "on_the_method": {"known_error": "On compounds with a large volume per atom in our tests, it missed measured formation enthalpies by 0.06 eV per atom and volumes by 1.7% on average. Its competing phases and elements may have used any of our builds. Put on one zero, their energies agreed within 0.13 meV per atom in nine of ten, but about one magnetic run in fifty ended in another state."}}, "run_times": {"relaxation_and_ground_state": ["The learned potential PET-MAD, first guess at the structure, which DFT may not use (40 atoms): 12 s on 4 vCPUs (AMD EPYC).", "r²SCAN+rVV10 single point, 2 runs (40 atoms): 21 s (8 k-points, spin-polarised) and 36 s (40 k-points) on 16 vCPUs (AMD EPYC).", "r²SCAN+rVV10 relaxation (40 atoms, 8 k-points, 6 steps): 42 s on 16 vCPUs (AMD EPYC).", "r²SCAN+rVV10 single point with band energies, 3 runs (40 atoms, 8 k-points): from 22 s (bands at 22 k-points) to 36 s (bands at 29 k-points) on 16 vCPUs (AMD EPYC), summing to 84 s.", "Together these used 50 vCPU-minutes."]}}